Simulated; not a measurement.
{"formula": "BaV2O5(SeO3)", "space_group": "Pnma", "property": "the gap in a hybrid made for molecules, with unscreened exchange at long range", "method": {"name": "a long-range corrected hybrid, starting from the crystal as relaxed in r²SCAN", "program": "dft", "settings": {"hybrid": "CAM-B3LYP"}, "run_in": "CAM-B3LYP", "as_run": ["The DFT code calculated the crystal as relaxed in r²SCAN, with no atom moved, in CAM-B3LYP, which has 19% exact exchange at short range and 65% at long range, with parameters fitted to molecules."], "in_general": "CAM-B3LYP (Yanai et al., 2004) and LC-ωPBE (Vydrov and Scuseria, 2006) lack a crystal's screening. Spin–orbit coupling and zero-point motion are left out. Allowing for those, in our tests CAM-B3LYP's gaps were 1 to 3 eV too wide in semiconductors and main-group oxides, and LC-ωPBE's 4 to 5, reaching 5 and 7 with partly filled d shells. CAM-B3LYP was within about 1 eV in alkali halides and alkaline-earth fluorides. The DFT code gives the levels and the moments. Our own scripts find the band edges, taking levels between the k-mesh's points from a like hybrid of shorter range."}, "notes": ["The DFT code calculated the crystal as relaxed in r²SCAN, with no atom moved, in CAM-B3LYP, which has 19% exact exchange at short range and 65% at long range, with parameters fitted to molecules."], "values": {"band_gap_by_CAM-B3LYP_in_eV": 6.35}, "structure": {"cell": {"a": 14.051, "b": 5.366, "c": 9.02}, "sites": [["Ba", "4c", 0.0784, 0.25, 0.199], ["V", "4c", 0.2868, 0.25, 0.4404], ["V", "4c", 0.3391, 0.25, 0.0313], ["Se", "4c", 0.1021, 0.25, 0.7798], ["O", "4c", 0.2754, 0.25, 0.1878], ["O", "4c", 0.3043, 0.25, 0.614], ["O", "4c", 0.451, 0.25, 0.079], ["O", "4c", 0.4851, 0.25, 0.7373], ["O", "8d", 0.112, 0.0041, 0.9061], ["O", "8d", 0.1932, 0.0133, 0.4226]], "relaxed_in": "r²SCAN", "starting_structure": "a measured one from the Crystallography Open Database"}, "notes_on_the_results": {"notes": ["Band gap (CAM-B3LYP): 6.35 eV, indirect, from the zone-boundary point k = (0, 0.5, 0.5) to Γ. The least direct gap is 6.42 eV, at Γ. r²SCAN's own gap is 2.13 eV, and its least direct gap is 2.20 eV. Here k is in the reciprocal axes of the conventional cell."]}, "run_times": {"this_calculation": ["CAM-B3LYP single point (48 atoms, 20 k-points): 3.8 min on 32 vCPUs (AMD EPYC).", "The DFT code, double-range-separated hybrid single point with band energies (48 atoms, 20 k-points, bands at 6 k-points): 11 min on 32 vCPUs (AMD EPYC).", "Together these used 8.0 vCPU-hours."]}}